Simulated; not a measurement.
{"formula": "CaNi3Al2", "space_group": "P6/mmm", "property": "electric field gradients and quadrupole couplings", "method": {"name": "r²SCAN", "program": "our DFT code", "known_error": "In our tests on 74 crystals, 83 quadrupole couplings of various elements lay typically 10% from the measured ones, and within 25% four times in five, though small ones can be far off."}, "notes": ["The gradients are for atoms at rest. Vzz is the tensor's principal value of largest size. A coupling is the size of eQVzz/h, for the isotope's tabulated quadrupole moment Q (Stone, IAEA, INDC(NDS)-0833, 2021).", "The gradient at Ni is less sure than the known error says. In our repeats of gradients over 0.3 × 10²¹ V/m² that passed our other checks, our DFT code's and VASP's sizes differed by over a quarter at 17 of 48 sites of Ni and 12 of 44 of Ir, against 4% of all others."], "caution": "Some of these results are doubtful; see the notes after them.", "values": {"sites": {"Ca": {"Vzz_1e21_V_per_m2": 1.51, "asymmetry": 0.0, "isotope": "43Ca", "quadrupole_coupling_size_MHz": 1.49, "highest_NQR_line_MHz": 0.319}, "Ni": {"Vzz_1e21_V_per_m2": 1.93, "asymmetry": 0.12, "isotope": "61Ni", "quadrupole_coupling_size_MHz": 7.55, "highest_NQR_line_MHz": 3.79}, "Al": {"Vzz_1e21_V_per_m2": -2.4, "asymmetry": 0.0, "Vzz_axis": "along c", "isotope": "27Al", "quadrupole_coupling_size_MHz": 8.51, "highest_NQR_line_MHz": 2.55}}}, "structure": {"cell": {"a": 5.243, "c": 3.751}, "sites": [["Ca", "1a", 0, 0, 0], ["Ni", "3g", 0.5, 0, 0.5], ["Al", "2c", "1/3", "2/3", 0]], "relaxed_in": "r²SCAN", "starting_structure": "a calculated one from the Alexandria database"}, "ground_state": {"method": "r²SCAN", "program": "our DFT code", "energy_above_hull_meV_per_atom": 22, "magnetic_order": "none"}, "notes_on_the_results": {"notes": ["By Löwdin's projections, Al's p orbital along the axis of Vzz holds 0.90 electrons, and the two across it 0.81 each on average. These counts move charge from anions to cations, so they compare only between sites with like neighbours, and to about 0.03 electron. In our tests an imbalance of under 0.2 electron followed the gradient poorly.", "At Ca and Ni, a coarser mesh of k-points may change the gradient by up to a quarter, or by 0.04 × 10²¹ V/m² where it is small."]}, "run_times": {"this_property": ["Our DFT code, r²SCAN single point with electric field gradients (6 atoms, 5,632 k-points): 11 s on 16 vCPUs (AMD EPYC).", "Our DFT code, r²SCAN single point with electric field gradients (6 atoms, 2,448 k-points): 17 s on 4 vCPUs (AMD EPYC).", "Our DFT code, r²SCAN single point (6 atoms, 1,300 k-points): 13 s on 4 vCPUs (AMD EPYC).", "Together these used 4.9 vCPU-minutes."]}}